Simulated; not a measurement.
{"formula": "SrLuIO6", "space_group": "P-31c", "property": "refractive index and optical absorption", "method": {"name": "r²SCAN by independent particles, moved to HSE06's gap, without excitons, local fields, phonons or spin–orbit coupling", "program": "dft", "known_error": "In our tests on 54 crystals with direct gaps over 1.2 eV, it missed the refractive index measured below the gap by 3% on average, while Abbe numbers were about a quarter too high, and absorption near the edge was often only half the measured."}, "notes": ["If p, d or f levels of I form a band edge, spin–orbit coupling mixes them, which can brighten a weak or forbidden transition, though not one that parity forbids, and can shrink the spread between polarisations.", "r²SCAN puts lutetium's filled 4f level too high, so it may form the valence top here or mix into it, where a real crystal's doesn't.", "The remaining notes are on the crystal's structure and ground state.", "The gap in r²SCAN is typically 20 to 30% too narrow, by our tests."], "structure": {"cell": {"a": 5.527, "c": 10.245}, "sites": [["Sr", "2b", 0, 0, 0], ["Lu", "2c", "1/3", "2/3", 0.25], ["I", "2d", "2/3", "1/3", 0.25], ["O", "12i", 0.0443, 0.3951, 0.6454]], "relaxed_in": "r²SCAN", "starting_structure": "a guess, made by putting other elements into another crystal's structure, and relaxing or resizing it with learned potentials"}, "values": {"refractive_index_at_long_wavelengths": 1.79, "electronic_permittivity": 3.2, "refractive_index_at_589_nm": 1.81, "refractive_index_at_589_nm_by_polarisation": {"across c": 1.84, "along c": 1.76}, "birefringence_at_long_wavelengths": 0.068, "birefringence_at_589_nm": 0.073, "abbe_number": 45, "onset_of_direct_absorption_at_1_per_μm_eV": 4.97, "onset_above_band_gap_eV": 0.52, "onset_of_direct_absorption_at_10_per_μm_eV": 5.46, "direct_absorption_at_589_nm_per_μm": 0, "efficiency_of_an_ideal_solar_cell_0.5_μm_thick_by_direct_absorption_percent": 0.0}, "ground_state": {"method": "r²SCAN", "program": "dft", "energy_above_hull_meV_per_atom": 0, "magnetic_order": "none"}, "notes_on_the_results": {"notes": ["Every transition is moved up by 1.25 eV, which makes the least direct gap 4.63 eV, as in HSE06. The band gap in HSE06 is 4.45 eV, and without phonons nothing is absorbed between the two.", "The transition across r²SCAN's least direct gap, at Γ, is weak: its Kane energy 2|p|²/m is 0.05 eV, as a mean over polarisations (0.08 across c and 0.00 along c). That is summed over the 2 transitions within about 0.03 eV of the lowest. The first transition at that point whose mean Kane energy is 1 eV or more lies 0.72 eV higher.", "Direct absorption that is under 1 per μm, but can still matter in a thick piece, begins at the least direct gap of 4.63 eV.", "Some polarisation reaches 1 per μm at 4.89 eV, and at 5.10 eV all of them do, a spread of 0.21 eV. By axis, it is first reached at 5.10 eV across c and 4.89 eV along c.", "Up to 12 eV, the mean ε₂, smoothed by 0.1 eV, has peaks of 1.6 at 5.7 eV and 9.8 at 10.9 eV.", "The onsets share the error of HSE06's gap. In our tests on crystals other than halides to which it gave 4 to 6 eV, HSE06 missed 14 measured band gaps by 0.4 eV on average, nearly always too narrow, and 28 edges of absorption by as much, either way."]}, "run_times": {"this_property": ["HSE06 single point (18 atoms, 32 k-points): 23 s on 16 vCPUs (Intel Xeon).", "r²SCAN single point with independent-particle optics (18 atoms, 75 k-points, 165 bands, k·p interpolation between the k-points): 1.7 min on 4 vCPUs (Intel Xeon).", "r²SCAN single point with independent-particle optics (18 atoms, 75 k-points, 1 k-point for the optics, 50 empty bands): 26 s on 4 vCPUs (Intel Xeon).", "Together these used 15 vCPU-minutes."]}}